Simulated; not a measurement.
{"material": "amorphous Hf₀.₉B₀.₁O₁.₄₂N₀.₃₅ on Si", "family": "amorphous insulators on silicon, germanium and other cubic channels", "design": {"channel": "Si", "host": "Hf", "guest": "B", "share": 0.1, "nitrogen": 0.2}, "what": "one periodic stack of amorphous Hf₀.₉B₀.₁O₁.₄₂N₀.₃₅ and Si(001), with two interfaces", "formula": "Hf38B4N18O71Si88", "method": "A stack is periodic, with two abrupt interfaces on Si(001), and has no native oxide, interlayer, hydrogen or fixed charge. The insulator has just enough extra anions to take the electrons of the faces' cut bonds. The insulator was melted and quenched between the faces by the learned potential PET-MAD, with every mass set to 25 u, under restraints that keep the channel whole, its back bonds free of anions, the anions apart and the film unpolarised. Then r²SCAN relaxed it for up to about eight steps at one k-point, with the channel's inner planes held, and lined up the two sides by the potentials at their atoms. The insulator's edges are medians over 6 cells of the glass alone, which PET-MAD quenched and r²SCAN relaxed. They are from PBE0 with 1/ε∞ of exact exchange, in one snapshot of PET-MAD's zero-point and 300 K vibrations. The channel's edges are HSE06's at r²SCAN's lattice, with the valence edge raised as spin–orbit coupling raises r²SCAN's. The code is our DFT code, but for the channel's lattice and spin–orbit shift and the glass's ε∞, which are VASP's.", "check_against_measurements": {"summary": "This method failed its check, against internal photoemission from one group on 12 channels and photoemission from seven groups on silicon. Between channels, a change in the insulator's conduction edge over the channel's valence edge was 0.68 eV off (root mean square), where 0.5 was allowed and predicting no change gives 0.70. A change of insulator was 0.69 eV off for electrons, against 0.64, and 0.87 for holes, against 0.92. Without silica, both were about twice as far off as predicting no change. Against internal photoemission, the conduction edges of insulators other than silica lay 0.5 eV too low on silicon, on average, and 0.5 eV too high on germanium. Barriers for holes were 0.7 eV too high on average, and Al₂O₃'s and HfO₂'s on silicon 0.9 to 2.3 eV too high. Nine of the alloy channels weren't compared, SiGe among them. The channel's gap, which the barrier for electrons subtracts, is unchecked, as are the density, the permittivity and the bonds.", "properties": {}}, "caveats": ["The potential feels no long-range field, and it sets where the ions near the interface end up, and so the interface's dipole. Melting eight pairs again in r²SCAN moved their mean barriers by up to 0.7 eV, and the standard errors leave that out.", "A stack has a gap if r²SCAN gives it over 0.3 eV at its one k-point. The others are averaged in, and the mean is unsound if they are the majority.", "By our own rule, a cell is partly crystallised if its cations' strongest Bragg peak is over half a perfect crystal's. Glassy ones have 0.15 to 0.4 of it, and some lie between.", "The hybrid's gaps of these glasses can miss those of real films by about 2 eV either way. Silica's is 9.9 eV against a measured 8.9 (Afanas'ev and Stesmans, 2000)."], "against_photoemission": "This very pair wasn't compared. In the check's HfO₂ on Si, the insulator's conduction edge over the channel's valence edge is 0.65 eV below the median of 3 series of measurements (whose values span 0.1 eV), and the barrier for holes is 1.12 eV above the median of 6 series of measurements (whose values span 0.6 eV). In the check's Hf₀.₉Si₀.₁O₂ on Si, the insulator's conduction edge over the channel's valence edge is 0.25 eV below one group's measured value, and the barrier for holes is 0.63 eV above one group's measured value. Nitrogen moves the valence edge, and this design may miss by another amount.", "this_stack": {"electron_barrier_ev": 1.465, "hole_barrier_ev": 2.214, "r2scan_gap_at_one_k_point_ev": 0.756}, "mean_of_all_stacks": {"electron_barrier_ev": 1.328, "hole_barrier_ev": 2.351, "percent_with_a_gap": 90.0}, "partly_crystallised": false, "strongest_bragg_peak_of_the_cations": 0.258, "mean_atom_of_the_channel_faces": {"bonds_to_insulator_anions": 1.938, "bonds_to_insulator_cations": 0.0, "bonds_along_the_face": 0.0, "share_with_under_four_bonds": 0.062}, "largest_force_left_ev_angstrom": 0.054, "quench_ps": 13.8, "structure_from_learned_potential": {"lattice_angstrom": [[10.88, 0.0, 0.0], [0.0, 10.88, 0.0], [0.0, 0.0, 30.006]], "sites_fractional": [["Si", 0.0264, 0.0185, 0.4513], ["Si", 0.2263, 0.2323, 0.4631], ["Si", 0.9833, 0.5006, 0.4501], ["Si", 0.258, 0.7821, 0.4565], ["Si", 0.4831, 0.9745, 0.4538], ["Si", 0.7664, 0.2848, 0.4623], ["Si", 0.5247, 0.5331, 0.4334], ["Si", 0.7373, 0.7243, 0.4503], ["Si", 0.1253, 0.3737, 0.4125], ["Si", 0.3745, 0.1296, 0.414], ["Si", 0.1302, 0.8824, 0.4043], ["Si", 0.3546, 0.6315, 0.4089], ["Si", 0.629, 0.3667, 0.4069], ["Si", 0.8716, 0.1324, 0.4144], ["Si", 0.6306, 0.8762, 0.4091], ["Si", 0.8757, 0.628, 0.4021], ["Si", 0.9984, 0.2509, 0.3653], ["Si", 0.2578, 0.0074, 0.3624], ["Si", 0.0036, 0.7549, 0.3611], ["Si", 0.2453, 0.4952, 0.3637], ["Si", 0.496, 0.2465, 0.3641], ["Si", 0.753, 0.0048, 0.3651], ["Si", 0.5001, 0.751, 0.3638], ["Si", 0.7499, 0.4983, 0.3607], ["Si", 0.125, 0.125, 0.3173], ["Si", 0.375, 0.375, 0.3173], ["Si", 0.125, 0.625, 0.3173], ["Si", 0.375, 0.875, 0.3173], ["Si", 0.625, 0.125, 0.3173], ["Si", 0.875, 0.375, 0.3173], ["Si", 0.625, 0.625, 0.3173], ["Si", 0.875, 0.875, 0.3173], ["Si", 0.0, 0.0, 0.2719], ["Si", 0.25, 0.25, 0.2719], ["Si", 0.0, 0.5, 0.2719], ["Si", 0.25, 0.75, 0.2719], ["Si", 0.5, 0.0, 0.2719], ["Si", 0.75, 0.25, 0.2719], ["Si", 0.5, 0.5, 0.2719], ["Si", 0.75, 0.75, 0.2719], ["Si", 0.125, 0.375, 0.2266], ["Si", 0.375, 0.125, 0.2266], ["Si", 0.125, 0.875, 0.2266], ["Si", 0.375, 0.625, 0.2266], ["Si", 0.625, 0.375, 0.2266], ["Si", 0.875, 0.125, 0.2266], ["Si", 0.625, 0.875, 0.2266], ["Si", 0.875, 0.625, 0.2266], ["Si", 0.0, 0.25, 0.1813], ["Si", 0.25, 0.0, 0.1813], ["Si", 0.0, 0.75, 0.1813], ["Si", 0.25, 0.5, 0.1813], ["Si", 0.5, 0.25, 0.1813], ["Si", 0.75, 0.0, 0.1813], ["Si", 0.5, 0.75, 0.1813], ["Si", 0.75, 0.5, 0.1813], ["Si", 0.125, 0.125, 0.136], ["Si", 0.375, 0.375, 0.136], ["Si", 0.125, 0.625, 0.136], ["Si", 0.375, 0.875, 0.136], ["Si", 0.625, 0.125, 0.136], ["Si", 0.875, 0.375, 0.136], ["Si", 0.625, 0.625, 0.136], ["Si", 0.875, 0.875, 0.136], ["Si", 0.9995, 0.9972, 0.0887], ["Si", 0.2482, 0.2525, 0.0904], ["Si", 0.9941, 0.5016, 0.0918], ["Si", 0.2547, 0.7512, 0.0909], ["Si", 0.4985, 0.9965, 0.0883], ["Si", 0.752, 0.25, 0.0889], ["Si", 0.4992, 0.5026, 0.0889], ["Si", 0.7511, 0.7514, 0.0888], ["Si", 0.1187, 0.3811, 0.0472], ["Si", 0.3704, 0.1258, 0.0444], ["Si", 0.1311, 0.8696, 0.045], ["Si", 0.3749, 0.6318, 0.0427], ["Si", 0.6327, 0.3838, 0.0437], ["Si", 0.8713, 0.1191, 0.0415], ["Si", 0.6194, 0.8654, 0.0404], ["Si", 0.882, 0.6284, 0.044], ["Si", 0.0186, 0.2361, 0.0019], ["Si", 0.2297, 0.013, 0.9981], ["Si", 0.0355, 0.7246, 0.9976], ["Si", 0.229, 0.5206, 0.0024], ["Si", 0.519, 0.2376, 0.0047], ["Si", 0.7199, 0.0123, 0.9969], ["Si", 0.516, 0.723, 0.9889], ["Si", 0.7387, 0.5298, 0.9966], ["O", 0.7501, 0.2257, 0.7289], ["Hf", 0.688, 0.9578, 0.6496], ["Hf", 0.651, 0.2698, 0.577], ["O", 0.3169, 0.5876, 0.5414], ["Hf", 0.9999, 0.7583, 0.518], ["Hf", 0.3594, 0.3701, 0.9135], ["O", 0.2384, 0.3741, 0.5988], ["N", 0.5265, 0.2631, 0.7778], ["O", 0.8641, 0.6116, 0.8202], ["B", 0.9838, 0.3557, 0.916], ["Hf", 0.116, 0.1188, 0.916], ["O", 0.6217, 0.7021, 0.8183], ["O", 0.8937, 0.731, 0.7518], ["O", 0.5245, 0.7518, 0.556], ["O", 0.6744, 0.4899, 0.8726], ["O", 0.7335, 0.933, 0.718], ["O", 0.9357, 0.0843, 0.7018], ["O", 0.9971, 0.3701, 0.5561], ["O", 0.4725, 0.7575, 0.9361], ["Hf", 0.5613, 0.6482, 0.8796], ["Hf", 0.7339, 0.6213, 0.7715], ["O", 0.4275, 0.5171, 0.8783], ["Hf", 0.1415, 0.4668, 0.5507], ["Hf", 0.4054, 0.0591, 0.658], ["O", 0.4874, 0.2751, 0.9515], ["O", 0.3795, 0.2388, 0.6436], ["N", 0.7296, 0.2905, 0.5165], ["O", 0.6634, 0.1099, 0.8222], ["Hf", 0.2129, 0.857, 0.7251], ["O", 0.2614, 0.3043, 0.716], ["Hf", 0.9773, 0.7649, 0.8176], ["O", 0.9321, 0.5881, 0.6702], ["O", 0.994, 0.4504, 0.7566], ["N", 0.0806, 0.7813, 0.6873], ["Hf", 0.3573, 0.3616, 0.771], ["N", 0.1237, 0.6547, 0.5764], ["Hf", 0.0455, 0.6125, 0.724], ["O", 0.1672, 0.5041, 0.6923], ["O", 0.7247, 0.5285, 0.7112], ["O", 0.489, 0.0032, 0.887], ["Hf", 0.4989, 0.9392, 0.567], ["O", 0.924, 0.8206, 0.5732], ["O", 0.7431, 0.2025, 0.8923], ["O", 0.5021, 0.2511, 0.8699], ["B", 0.2243, 0.6791, 0.5435], ["O", 0.5998, 0.7181, 0.7349], ["O", 0.1295, 0.6656, 0.7912], ["Hf", 0.319, 0.413, 0.661], ["O", 0.9697, 0.7164, 0.8827], ["O", 0.6153, 0.6195, 0.6346], ["N", 0.8042, 0.7418, 0.4999], ["O", 0.2649, 0.2848, 0.5131], ["O", 0.2188, 0.7252, 0.8964], ["O", 0.8533, 0.8463, 0.655], ["O", 0.7567, 0.1147, 0.6224], ["Hf", 0.3398, 0.8804, 0.8975], ["Hf", 0.0177, 0.3398, 0.8187], ["O", 0.8188, 0.5007, 0.9524], ["Hf", 0.481, 0.7855, 0.7822], ["O", 0.6774, 0.4517, 0.7866], ["O", 0.2473, 0.2373, 0.9006], ["O", 0.6756, 0.3462, 0.6614], ["O", 0.2737, 0.0048, 0.6974], ["B", 0.945, 0.1206, 0.7473], ["Hf", 0.8572, 0.0998, 0.8486], ["O", 0.5363, 0.1295, 0.58], ["N", 0.0427, 0.2005, 0.7607], ["O", 0.9489, 0.0246, 0.9072], ["Hf", 0.8601, 0.8588, 0.9119], ["Hf", 0.7283, 0.7358, 0.5601], ["N", 0.0133, 0.5612, 0.501], ["O", 0.2003, 0.4119, 0.8133], ["O", 0.854, 0.6096, 0.5912], ["Hf", 0.4496, 0.1001, 0.8254], ["O", 0.2051, 0.5153, 0.8997], ["Hf", 0.594, 0.1313, 0.9195], ["N", 0.1999, 0.7631, 0.5081], ["Hf", 0.6233, 0.3677, 0.7285], ["Hf", 0.7684, 0.5156, 0.6447], ["O", 0.974, 0.3194, 0.6629], ["Hf", 0.2682, 0.5853, 0.8371], ["Hf", 0.9911, 0.7217, 0.6239], ["O", 0.7275, 0.7192, 0.9021], ["O", 0.3403, 0.0362, 0.5924], ["Hf", 0.8213, 0.2265, 0.667], ["N", 0.0468, 0.1631, 0.8489], ["O", 0.8687, 0.4024, 0.4652], ["O", 0.5723, 0.0857, 0.6891], ["O", 0.5071, 0.9058, 0.6391], ["N", 0.2456, 0.979, 0.943], ["N", 0.4938, 0.3755, 0.5727], ["N", 0.4996, 0.9668, 0.7792], ["Hf", 0.653, 0.0696, 0.754], ["O", 0.1204, 0.123, 0.99], ["O", 0.8638, 0.9029, 0.8419], ["Hf", 0.0793, 0.3343, 0.7146], ["O", 0.3788, 0.8683, 0.4581], ["O", 0.6642, 0.556, 0.5482], ["O", 0.1244, 0.1225, 0.4699], ["O", 0.6816, 0.908, 0.5832], ["O", 0.6184, 0.6135, 0.9795], ["O", 0.9861, 0.9243, 0.4892], ["Hf", 0.3653, 0.2393, 0.5743], ["Hf", 0.4882, 0.5686, 0.5754], ["N", 0.9712, 0.4243, 0.8799], ["N", 0.4583, 0.4546, 0.7088], ["O", 0.364, 0.7434, 0.7279], ["O", 0.9485, 0.806, 0.9653], ["N", 0.0829, 0.9167, 0.7706], ["O", 0.2762, 0.9878, 0.8459], ["N", 0.0049, 0.2714, 0.9467], ["O", 0.3876, 0.5392, 0.7905], ["O", 0.3012, 0.1844, 0.7961], ["O", 0.7967, 0.3783, 0.5983], ["O", 0.8659, 0.0586, 0.7754], ["O", 0.3167, 0.433, 0.9726], ["B", 0.1848, 0.6247, 0.9223], ["O", 0.3822, 0.5806, 0.6352], ["Hf", 0.6596, 0.3165, 0.8352], ["Hf", 0.9195, 0.8936, 0.7162], ["Hf", 0.4917, 0.6294, 0.6888], ["O", 0.52, 0.0032, 0.5045], ["O", 0.8395, 0.2806, 0.819], ["O", 0.7273, 0.9691, 0.943], ["Hf", 0.8433, 0.454, 0.5371], ["Hf", 0.8424, 0.5666, 0.8892], ["O", 0.6194, 0.6254, 0.4569], ["Hf", 0.152, 0.0763, 0.8029], ["N", 0.1412, 0.6254, 0.9693], ["N", 0.615, 0.1237, 0.9881], ["O", 0.4041, 0.7467, 0.8445]]}, "structure_after_r2scan": {"lattice_angstrom": [[10.88, 0.0, 0.0], [0.0, 10.88, 0.0], [0.0, 0.0, 30.006]], "sites_fractional": [["Si", 0.0293, 0.0134, 0.4532], ["Si", 0.218, 0.2356, 0.4617], ["Si", 0.9822, 0.4953, 0.4486], ["Si", 0.2694, 0.7826, 0.4581], ["Si", 0.4878, 0.9804, 0.4568], ["Si", 0.7716, 0.2754, 0.4561], ["Si", 0.5295, 0.5323, 0.4327], ["Si", 0.7403, 0.7227, 0.4503], ["Si", 0.1245, 0.3737, 0.4103], ["Si", 0.375, 0.1315, 0.4161], ["Si", 0.1356, 0.8808, 0.4064], ["Si", 0.3595, 0.6333, 0.409], ["Si", 0.6304, 0.3652, 0.4051], ["Si", 0.8763, 0.1238, 0.4129], ["Si", 0.6301, 0.8776, 0.4107], ["Si", 0.8778, 0.6289, 0.4019], ["Si", 0.9984, 0.2482, 0.3641], ["Si", 0.2587, 0.0078, 0.3632], ["Si", 0.0069, 0.7567, 0.3615], ["Si", 0.2475, 0.4977, 0.3633], ["Si", 0.4946, 0.2457, 0.3637], ["Si", 0.752, 0.0023, 0.3643], ["Si", 0.5023, 0.753, 0.3638], ["Si", 0.7515, 0.5, 0.3601], ["Si", 0.125, 0.125, 0.3173], ["Si", 0.375, 0.375, 0.3173], ["Si", 0.125, 0.625, 0.3173], ["Si", 0.375, 0.875, 0.3173], ["Si", 0.625, 0.125, 0.3173], ["Si", 0.875, 0.375, 0.3173], ["Si", 0.625, 0.625, 0.3173], ["Si", 0.875, 0.875, 0.3173], ["Si", 0.0, 0.0, 0.2719], ["Si", 0.25, 0.25, 0.2719], ["Si", 0.0, 0.5, 0.2719], ["Si", 0.25, 0.75, 0.2719], ["Si", 0.5, 0.0, 0.2719], ["Si", 0.75, 0.25, 0.2719], ["Si", 0.5, 0.5, 0.2719], ["Si", 0.75, 0.75, 0.2719], ["Si", 0.125, 0.375, 0.2266], ["Si", 0.375, 0.125, 0.2266], ["Si", 0.125, 0.875, 0.2266], ["Si", 0.375, 0.625, 0.2266], ["Si", 0.625, 0.375, 0.2266], ["Si", 0.875, 0.125, 0.2266], ["Si", 0.625, 0.875, 0.2266], ["Si", 0.875, 0.625, 0.2266], ["Si", 0.0, 0.25, 0.1813], ["Si", 0.25, 0.0, 0.1813], ["Si", 0.0, 0.75, 0.1813], ["Si", 0.25, 0.5, 0.1813], ["Si", 0.5, 0.25, 0.1813], ["Si", 0.75, 0.0, 0.1813], ["Si", 0.5, 0.75, 0.1813], ["Si", 0.75, 0.5, 0.1813], ["Si", 0.125, 0.125, 0.136], ["Si", 0.375, 0.375, 0.136], ["Si", 0.125, 0.625, 0.136], ["Si", 0.375, 0.875, 0.136], ["Si", 0.625, 0.125, 0.136], ["Si", 0.875, 0.375, 0.136], ["Si", 0.625, 0.625, 0.136], ["Si", 0.875, 0.875, 0.136], ["Si", 0.9977, 0.998, 0.0892], ["Si", 0.2468, 0.2529, 0.0912], ["Si", 0.995, 0.4996, 0.092], ["Si", 0.2538, 0.7509, 0.0917], ["Si", 0.4985, 0.9969, 0.0892], ["Si", 0.7517, 0.2491, 0.089], ["Si", 0.4991, 0.5027, 0.0895], ["Si", 0.7505, 0.7512, 0.0894], ["Si", 0.1159, 0.3758, 0.0468], ["Si", 0.369, 0.1265, 0.0463], ["Si", 0.1277, 0.8683, 0.0466], ["Si", 0.3725, 0.63, 0.0438], ["Si", 0.6295, 0.3815, 0.0444], ["Si", 0.8692, 0.1174, 0.0411], ["Si", 0.617, 0.8645, 0.0413], ["Si", 0.8807, 0.6267, 0.0453], ["Si", 0.0174, 0.2298, 0.0005], ["Si", 0.2288, 0.0124, 0.0022], ["Si", 0.0323, 0.7234, 0.9993], ["Si", 0.2275, 0.5165, 0.0042], ["Si", 0.5156, 0.2355, 0.0058], ["Si", 0.7149, 0.0114, 0.9978], ["Si", 0.5127, 0.7221, 0.9907], ["Si", 0.7356, 0.5283, 0.9993], ["O", 0.7384, 0.2134, 0.7354], ["Hf", 0.701, 0.9367, 0.6458], ["Hf", 0.6451, 0.2445, 0.5673], ["O", 0.3219, 0.5753, 0.542], ["Hf", 0.0047, 0.749, 0.5179], ["Hf", 0.3544, 0.3673, 0.9145], ["O", 0.2304, 0.37, 0.6004], ["N", 0.5184, 0.2732, 0.7831], ["O", 0.8506, 0.6134, 0.8221], ["B", 0.981, 0.3505, 0.9158], ["Hf", 0.1216, 0.1023, 0.9142], ["O", 0.6137, 0.696, 0.8166], ["O", 0.8988, 0.7268, 0.753], ["O", 0.532, 0.7333, 0.5547], ["O", 0.668, 0.4877, 0.8734], ["O", 0.7414, 0.9113, 0.7193], ["O", 0.9351, 0.0818, 0.7047], ["O", 0.9946, 0.364, 0.5612], ["O", 0.4689, 0.7543, 0.938], ["Hf", 0.5546, 0.6488, 0.8792], ["Hf", 0.729, 0.625, 0.7703], ["O", 0.4233, 0.5163, 0.8795], ["Hf", 0.137, 0.4574, 0.5475], ["Hf", 0.4352, 0.0626, 0.6507], ["O", 0.4808, 0.2714, 0.953], ["O", 0.3891, 0.2428, 0.6413], ["N", 0.7366, 0.2692, 0.5105], ["O", 0.6617, 0.1073, 0.821], ["Hf", 0.2172, 0.8768, 0.7175], ["O", 0.2502, 0.3025, 0.7169], ["Hf", 0.9696, 0.7563, 0.8211], ["O", 0.9374, 0.5804, 0.6746], ["O", 0.9993, 0.4524, 0.7576], ["N", 0.0837, 0.7782, 0.6854], ["Hf", 0.3493, 0.3635, 0.7719], ["N", 0.1287, 0.6452, 0.5758], ["Hf", 0.0601, 0.6172, 0.7268], ["O", 0.1654, 0.5009, 0.6917], ["O", 0.7041, 0.5325, 0.7071], ["O", 0.4733, 0.0068, 0.8845], ["Hf", 0.5139, 0.9233, 0.5652], ["O", 0.9223, 0.796, 0.5737], ["O", 0.7363, 0.1976, 0.8931], ["O", 0.5033, 0.2519, 0.8721], ["B", 0.2297, 0.6674, 0.5436], ["O", 0.5816, 0.7135, 0.7334], ["O", 0.1204, 0.6587, 0.798], ["Hf", 0.3184, 0.4083, 0.663], ["O", 0.963, 0.7101, 0.8855], ["O", 0.6366, 0.5901, 0.6268], ["N", 0.81, 0.7327, 0.4998], ["O", 0.2436, 0.2995, 0.512], ["O", 0.2144, 0.7186, 0.8988], ["O", 0.8568, 0.8242, 0.6553], ["O", 0.8051, 0.0738, 0.6273], ["Hf", 0.3292, 0.8774, 0.8996], ["Hf", 0.0137, 0.3389, 0.8201], ["O", 0.8124, 0.4989, 0.9544], ["Hf", 0.4667, 0.7813, 0.7817], ["O", 0.686, 0.4529, 0.7856], ["O", 0.2461, 0.2308, 0.9029], ["O", 0.672, 0.3339, 0.6654], ["O", 0.2941, 0.0129, 0.6863], ["B", 0.9464, 0.1171, 0.75], ["Hf", 0.8552, 0.0992, 0.8506], ["O", 0.582, 0.091, 0.5955], ["N", 0.0393, 0.2043, 0.7617], ["O", 0.9473, 0.0193, 0.9083], ["Hf", 0.8546, 0.8566, 0.9137], ["Hf", 0.737, 0.7104, 0.5603], ["N", 0.0127, 0.5477, 0.5007], ["O", 0.2006, 0.4055, 0.8174], ["O", 0.8628, 0.58, 0.5919], ["Hf", 0.4624, 0.1077, 0.8227], ["O", 0.2003, 0.5088, 0.9026], ["Hf", 0.5848, 0.129, 0.9198], ["N", 0.2045, 0.7495, 0.5075], ["Hf", 0.62, 0.3604, 0.7321], ["Hf", 0.7929, 0.4818, 0.6459], ["O", 0.9266, 0.3334, 0.669], ["Hf", 0.2622, 0.5821, 0.8399], ["Hf", 0.9956, 0.7038, 0.6246], ["O", 0.7195, 0.7172, 0.9028], ["O", 0.3605, 0.0507, 0.5845], ["Hf", 0.7996, 0.2006, 0.6713], ["N", 0.0398, 0.1653, 0.8497], ["O", 0.8694, 0.3953, 0.4627], ["O", 0.6003, 0.0758, 0.6865], ["O", 0.5089, 0.8903, 0.636], ["N", 0.2537, 0.9707, 0.9488], ["N", 0.4897, 0.3495, 0.5621], ["N", 0.498, 0.964, 0.7783], ["Hf", 0.6635, 0.0459, 0.7542], ["O", 0.1192, 0.117, 0.9897], ["O", 0.8604, 0.8992, 0.8436], ["Hf", 0.0646, 0.3348, 0.7135], ["O", 0.3839, 0.8755, 0.4682], ["O", 0.6717, 0.5349, 0.5415], ["O", 0.1212, 0.1235, 0.4719], ["O", 0.6921, 0.883, 0.581], ["O", 0.6171, 0.6142, 0.9831], ["O", 0.9941, 0.9203, 0.4925], ["Hf", 0.3434, 0.2421, 0.5732], ["Hf", 0.4965, 0.5479, 0.571], ["N", 0.9649, 0.4238, 0.8808], ["N", 0.4563, 0.4453, 0.711], ["O", 0.3309, 0.7519, 0.738], ["O", 0.9439, 0.8028, 0.9667], ["N", 0.0888, 0.9245, 0.7646], ["O", 0.2142, 0.9788, 0.8594], ["N", 0.0032, 0.2646, 0.9458], ["O", 0.3794, 0.5395, 0.7916], ["O", 0.3005, 0.1706, 0.7977], ["O", 0.7726, 0.3532, 0.594], ["O", 0.8685, 0.0544, 0.7784], ["O", 0.3172, 0.432, 0.9739], ["B", 0.1798, 0.6189, 0.9249], ["O", 0.4036, 0.5584, 0.6332], ["Hf", 0.6592, 0.3207, 0.8374], ["Hf", 0.928, 0.8857, 0.715], ["Hf", 0.5305, 0.6018, 0.683], ["O", 0.5385, 0.015, 0.5064], ["O", 0.8357, 0.2802, 0.8206], ["O", 0.7214, 0.9654, 0.9441], ["Hf", 0.8412, 0.4327, 0.5349], ["Hf", 0.8354, 0.5631, 0.8918], ["O", 0.6216, 0.6254, 0.4566], ["Hf", 0.1469, 0.0731, 0.8047], ["N", 0.1374, 0.6217, 0.9718], ["N", 0.6106, 0.1221, 0.9886], ["O", 0.3993, 0.7483, 0.8458]]}, "definitions": "The barrier for holes is the channel's valence edge less the insulator's, and that for electrons is the insulator's conduction edge less the channel's. By our own rule, the glass's valence edge passes over one filled level for every 20 anions, which in oxides usually puts it 0.2 to 0.7 eV under the highest, and with nitrogen can put it further. Its conduction edge passes over up to as many empty levels that are spread over fewer than ten atoms.", "run_times": ["r²SCAN and HSE06 on the channel's crystal in our DFT code (8 atoms): 26 s on 16 vCPUs (Intel Xeon).", "melt, quench and vibrations of the glass with PET-MAD, 6 runs (108 atoms): 950 to 2,471 s each on 4 vCPUs (AMD EPYC, Intel Xeon).", "r²SCAN relaxation of the glass in our DFT code, 6 runs (108 atoms): 266 to 826 s each on 16 vCPUs (AMD EPYC, Intel Xeon).", "levels of the glass in our DFT code, once with HSE06 and twice with dielectric-dependent PBE0, 6 runs (108 atoms): 494 to 884 s each on 16 vCPUs (AMD EPYC, Intel Xeon).", "melt and quench of the insulator on the channel with PET-MAD, 10 runs (219 atoms): 576 to 1,188 s each on 16 vCPUs (AMD EPYC, Intel Xeon).", "r²SCAN relaxation of the stack in our DFT code, 10 runs (219 atoms): 165 to 407 s each on 16 vCPUs (AMD EPYC, Intel Xeon)."]}